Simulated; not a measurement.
{"formula": "Mg4MnAu5", "space_group": "P4/mmm", "property": "electric field gradients and quadrupole couplings", "method": {"name": "r²SCAN", "program": "dft", "known_error": "In our tests on 74 crystals, none a known magnet or with a U, 83 quadrupole couplings lay typically 10% from the measured ones, but small ones can be far off, and in four salts with nearly degenerate d orbitals Fe's Mössbauer splittings were mostly 1.6 to 3 times too large."}, "notes": ["Spin–orbit coupling is left out, which can move the gradients at and beside Au. In our tests it moved some heavy elements' by next to nothing, and Bi's in Bi₂Se₃ by over half.", "The gradients are those of the magnetic state, whose order, uneven filling of the orbitals or slight distortion can give a site a gradient or an asymmetry that the structure's symmetry forbids.", "The remaining notes are on the crystal's structure and ground state.", "r²SCAN can give a metal moments that are too large, or that the real one lacks, and can choose the wrong order."], "caution": "Some of these results are doubtful; see the notes after them.", "structure": {"cell": {"a": 3.255, "c": 16.331}, "sites": [["Mg", "2g", 0, 0, 0.1967], ["Mg", "2g", 0, 0, 0.3995], ["Mn", "1a", 0, 0, 0], ["Au", "1d", 0.5, 0.5, 0.5], ["Au", "2h", 0.5, 0.5, 0.0958], ["Au", "2h", 0.5, 0.5, 0.2984]], "relaxed_in": "r²SCAN", "starting_structure": "a calculated one from the Alexandria database"}, "values": {"sites": null}, "ground_state": {"method": "r²SCAN", "program": "dft", "energy_above_hull_meV_per_atom": 8, "magnetic_order": "antiferromagnetic"}, "notes_on_the_results": {"notes": ["The gradients are for atoms at rest. Vzz is the tensor's principal value of largest size, in 10²¹ V/m², and η its asymmetry. C_Q is the size of eQVzz/h, for ¹⁹⁷Au, which has spin 3/2 and Q = +547 mb (Stone, IAEA, INDC(NDS)-0833, 2021). A site's number counts its element's sites in the structure's order. None is given as a value, since a gradient at Au didn't settle.", "The gradient at Au1 didn't settle, since its Vzz of about +0.78 changes by 0.76 on a coarser mesh of k-points.", "The gradient at Au2 didn't settle, since its Vzz of about +0.25 changes by 0.47 on a coarser mesh of k-points.", "The gradient at Au3 didn't settle, since its Vzz of about −0.20 changes by 0.29 on a coarser mesh of k-points.", "Vzz at other sites: Mg1 −0.05, Mg2 +0.04, Mn +0.23.", "At another element's site that isn't called unsure, a coarser mesh of k-points may change the gradient by up to a quarter, or by 0.04 × 10²¹ V/m² where it is small."]}, "run_times": {"this_property": ["r²SCAN single point with electric field gradients, 2 runs (20 atoms, spin-polarised, 800 eV cutoff): 64 s (242 k-points) and 2.0 min (578 k-points) on 16 vCPUs (AMD EPYC)."]}}